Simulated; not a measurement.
{"formula": "WPd2Pt3", "space_group": "Cmmm", "property": "optical response and colour of a metal", "method": {"name": "r²SCAN", "program": "dft", "known_error": "In our tests on 21 metals, its reflectance near 633 nm missed the measured one by 4 percentage points in the median, but by 19 to 28 in copper, TiN and AuAl₂, and in an earlier test by 38 in VN."}, "notes": ["The spectrum is that of independent particles, without local fields or spin–orbit coupling. The free electrons' damping isn't calculated, but taken as 0.1 eV. The transitions between bands are smeared by 0.1 eV, and their lifetimes, which would smooth peaks and dips, are left out.", "A reflectance is a flat surface's at normal incidence, and the colour is that of its mirror reflection in daylight. They and ε are means over polarisations. The film is free-standing and has that mean ε, and the sunlight is AM1.5G. The sphere is far smaller than the wavelength, and a value for a range is a mean over photon energy. The dip is the lowest clear local minimum from 390 to 750 nm, and its place is only rough.", "The lowest plasmon is taken as the first energy at which ε₁ rises through zero with an ε₂ under 2, or under 5 if that zero is sharp."], "structure": {"cell": {"a": 3.936, "b": 11.665, "c": 3.945}, "sites": [["W", "2a", 0, 0, 0], ["Pd", "4i", 0, 0.3402, 0], ["Pt", "2c", 0.5, 0, 0.5], ["Pt", "4j", 0, 0.1629, 0.5]], "relaxed_in": "r²SCAN", "starting_structure": "a calculated one from the Alexandria database"}, "values": {"unscreened_plasma_energy_of_free_electrons_eV": 4.13, "least_unscreened_plasma_energy_over_polarisations_eV": 3.6, "polarisation_of_plasmon_and_onset": "along a", "lowest_plasmon_eV": null, "interband_onset_eV": null, "reflectance_percent": {"450 nm": 66, "550 nm": 68, "633 nm": 65, "650 nm": 64}, "permittivity_at_633_nm": {"ε1": 4.8, "ε2": 45}, "dip_in_reflectance": {"wavelength_nm": 740, "reflectance_percent": 62}, "interband_ε2": {"0.5 eV": 77, "0.75 eV": 67, "1 eV": 53, "1.25 eV": 44, "1.5 eV": 43, "2 eV": 45, "3 eV": 24, "5 eV": 6.2}, "colour_CIELAB": {"L*": 85, "a*": -2, "b*": 0, "C*": 2}, "sunlight_absorbed_by_an_opaque_piece_percent": 34, "daylight_through_a_10_nm_film_percent": 9, "width_of_hyperbolic_range_eV": 0.0, "absorption_of_a_small_sphere_in_water_um2_per_um3": {"400 to 700 nm": 7.7, "700 to 1350 nm": 2.9}, "mean_interband_ε2_from_800_to_2500_nm": 56}, "ground_state": {"method": "r²SCAN", "program": "dft", "energy_above_hull_meV_per_atom": 26, "magnetic_order": "none"}, "notes_on_the_results": {"notes": ["The free electrons' plasma energy is 4.13 eV (4.4 along a, 3.6 along b and 4.3 along c). The plasmon is given for light polarised along a, where the crystal conducts best. That polarisation's ε₁ first rises through zero at 0.47 eV, but with an ε₂ of 91 that is too damped to count as a plasmon. That polarisation has no plasmon up to 24 eV.", "For light polarised along a, the ε₂ of the transitions between bands is already over 1 at 0.3 eV, the lowest energy that is looked at, so no onset is given.", "At 633 nm, by axis, ε is −0.79 + 43i along a, 11 + 52i along b and 4.1 + 41i along c. Depending on the polarisation, it reflects 65% along a, 65% along b and 63% along c, a contrast of 2 points.", "The absorption of a small sphere of it in water has no strong, clear peak between 0.5 and 5 eV, but rises to 78 μm² per μm³ by 5 eV. The sphere's plasmon needs ε₁ near −3.5 and a small ε₂.", "From 0.48 eV to 1.53 eV, ε₁ is negative for one polarisation and positive for another, and that is the widest of several such stretches. But to count as hyperbolic it has to be larger in size than ε₂ in both, and no such range is 0.05 eV wide. Within that stretch it comes nearest at 0.72 eV, where ε is −1.8 + 88i along a, 17 + 46i along b and −20 + 90i along c."]}, "run_times": {"this_property": ["r²SCAN single point with independent-particle optics (6 atoms, 648 k-points, 324-point k-mesh for the optics, 112 bands, k·p interpolation between the k-points): 2.3 min on 4 vCPUs (AMD EPYC)."]}}